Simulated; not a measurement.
{"formula": "MnNiP", "space_group": "P-62m", "property": "surface energy and work function", "of": {"face": "(0 0 0 1)", "terminations": ["Ni3P2, with Mn3P at 1.75 Å beneath it as cut", "Mn3P, with Ni3P2 at 1.75 Å beneath it as cut"]}, "method": {"name": "r²SCAN on a slab", "program": "dft", "known_error": "In our r²SCAN tests on four faces of Fe and Ni, work functions were 0.25 to 1.0 eV too low, and Fe's mean surface energy matched measurement; other magnets' are untested."}, "notes": ["The slab was started in the crystal's magnetic order, and no other was tried at the face.", "The surface stress is rough: in our test on one face of a metal, it went from 0.8 to 1.9 N/m with the mesh and the thickness.", "The moments are sizes, for each element's outermost atoms, however deep those lie. Each is within a sphere whose radius is about 0.4 of its atom's shortest bond, so a change in that bond at the face changes the value by that alone.", "The cut breaks 29.7 Mn–Ni (2.68 to 2.72 Å), 19.8 Mn–P (2.51 Å) and 9.9 Ni–P (2.31 Å) bonds per nm², for the two new faces together.", "The slab's two sides differ, so its energy and stress are their means, and any pair of numbers is in the order of the terminations.", "The slab is bare and stoichiometric. A learned potential (PET-OMat) chose its cut and starting positions, from which r²SCAN relaxed it, with its middle held. A reconstruction may have been missed, and no other thickness was tried.", "The remaining notes are on the crystal's structure and ground state.", "A non-collinear magnetic order, of which none was calculated, may be lower.", "r²SCAN can give a metal moments that are too large, or that the real one lacks, and can choose the wrong order.", "r²SCAN's large moments on Mn made several metals' volumes over 5% too large in our tests."], "structure": {"cell": {"a": 5.911, "c": 3.504}, "sites": [["Mn", "3f", 0.4011, 0, 0], ["Ni", "3g", 0.7453, 0, 0.5], ["P", "1a", 0, 0, 0], ["P", "2d", "1/3", "2/3", 0.5]], "relaxed_in": "r²SCAN", "starting_structure": "a calculated one from the Materials Project", "slab": {"atoms": 36, "thickness_A": 14.0, "surface_cell": {"a": 5.91, "b": 5.91, "gamma": 120.0}}}, "values": {"mean_surface_energy_J_per_m2": 1.69, "work_function_eV": [5.13, 4.27], "mean_tensile_surface_stress_averaged_over_directions_N_per_m": 0.8, "outer_atoms_move_out_from_slab_middle_A": [{"Ni": -0.18, "P": 0.06}, {"Mn": -0.07, "P": 0.18}], "moment_within_spheres_of_topmost_atoms_μB": [{"Mn": 3.39}, {"Mn": 3.71}], "their_moment_within_spheres_in_the_crystal_μB": [{"Mn": 3.24}, {"Mn": 3.24}]}, "ground_state": {"method": "r²SCAN", "program": "dft", "energy_above_hull_meV_per_atom": 0, "magnetic_order": "antiferromagnetic"}, "run_times": {"this_property": ["The learned potential PET-OMat, first guess at the structure, which DFT may not use (18 atoms): 9 s on 4 vCPUs (AMD EPYC).", "The learned potential PET-OMat, screening and relaxations of candidate slabs, 4 runs: from 45 s (at most 96 atoms, 1 face) to 2.2 min (at most 96 atoms, 6 faces) on 16 vCPUs (AMD EPYC), summing to 6.4 min.", "r²SCAN relaxation in a fixed cell, 3 runs (spin-polarised, cell with vacuum): from 74 s (36 atoms, 49 k-points, 6 steps) to 7.2 min (90 atoms, 16 k-points, 5 steps) on 16 vCPUs (AMD EPYC), summing to 11 min.", "r²SCAN single point, 6 runs (spin-polarised): from 46 s (18 atoms, 10×10×10 k-mesh) to 5.0 min (90 atoms, 36 k-points, cell with vacuum) on 16 vCPUs (AMD EPYC), summing to 15 min.", "Together these used 8.5 vCPU-hours.", "These runs were for 3 cuts of its faces together."]}}